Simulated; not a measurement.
{"formula": "Ba4Au3Br", "space_group": "Cmmm", "property": "relaxed structure and formation energy", "method": {"name": "r²SCAN", "program": "dft", "known_error": "On alloys and other crystals with few anions or none in our tests, it missed measured formation enthalpies by 0.05 eV per atom and volumes by 1.5% on average. Its competing phases and elements may have used any of our builds. Put on one zero, their energies agreed within 0.13 meV per atom in nine of ten, but about one magnetic run in fifty ended in another state."}, "notes": ["A learned potential took the relaxation's first steps, and DFT finished it. No distortion of lower symmetry was looked for, except any that an order of spins or orbitals brings, so the crystal may be unstable against one.", "The values with spin–orbit coupling rest on a further run, with no atom moved. All the others leave it out.", "The hull is built from a list of measured and predicted phases of these elements, in the same method. Most of those were relaxed by a learned potential and then loosely by DFT, which in a few left the potential's cell as it was.", "In our tests the cohesive energies of 22 transition metals missed by 0.4 eV per atom on average, and a compound carries its elements' errors in proportion.", "The states at the Fermi level are averaged over about 0.1 eV.", "A label such as Ba1 counts that element's sites, in the structure's order.", "The formation energy is relative to bcc Ba, fcc Au and solid Br₂.", "Our list of phases has no other structure of this formula, so none was compared."], "values": {"formation_energy_eV_per_atom": -1.063, "energy_above_hull_meV_per_atom": 14, "cohesive_energy_eV_per_atom": 3.53, "band_gap_eV": 0.0, "states_at_fermi_level_per_eV_per_atom": 0.31, "unenhanced_sommerfeld_coefficient_mJ_per_K2_per_mol_of_atoms": 0.73, "density_g_per_cm3": 6.7, "volume_Å3_per_atom": 37.82, "magnetic_order": "none", "formation_energy_with_spin_orbit_eV_per_atom": -1.056, "band_gap_with_spin_orbit_eV": 0.0, "states_at_fermi_level_with_spin_orbit_per_eV_per_atom": 0.33, "dimensions_of_bonding": 3, "is_polar": false, "nearest_neighbours_Å": {"Ba–Au": 3.26, "Ba–Br": 3.45}, "neighbours": {"Ba1": "4 Au (2 at 3.26 and 2 at 3.37 Å) and 2 Br at 3.45 Å", "Ba2": "5 Au (1 at 3.26 and 4 at 3.36 Å) and 1 Br at 3.47 Å", "Au1": "6 Ba at 3.26 Å [octahedron]", "Au2": "6 Ba (4 at 3.36 and 2 at 3.37 Å) [octahedron, angles 87 to 93°]", "Br": "6 Ba (4 at 3.45 and 2 at 3.47 Å) [BrBa₆ octahedron, angles 86 to 94°]"}, "lowest_mixture_of_other_formulas": [{"formula": "BaAu", "space_group": "Pnma", "share_of_atoms": 0.5, "formation_energy_eV_per_atom": -0.789, "structure_is_from": "the Materials Project"}, {"formula": "Ba2AuBr", "space_group": "R-3m", "share_of_atoms": 0.5, "formation_energy_eV_per_atom": -1.366, "structure_is_from": "Alexandria"}], "energy_above_that_mixture_meV_per_atom": 14}, "structure": {"cell": {"a": 9.61, "b": 13.455, "c": 4.68}, "sites": [["Ba", "4g", 0.2632, 0, 0], ["Ba", "4j", 0, 0.2578, 0.5], ["Au", "2c", 0.5, 0, 0.5], ["Au", "4e", 0.25, 0.25, 0], ["Br", "2d", 0, 0, 0.5]], "relaxed_in": "r²SCAN", "before_relaxation": {"source": "a calculated one from the Alexandria database", "space_group": "Cmmm", "cell": {"a": 9.741, "b": 13.609, "c": 4.721}, "sites": [["Ba", "4g", 0.2642, 0, 0], ["Ba", "4j", 0, 0.2582, 0.5], ["Au", "2c", 0.5, 0, 0.5], ["Au", "4e", 0.25, 0.25, 0], ["Br", "2d", 0, 0, 0.5]]}}, "notes_on_the_results": {"notes": ["The relaxed crystal is itself among the listed phases, one from Alexandria.", "No lower state came from starting with parallel spins."]}, "run_times": {"relaxation_and_ground_state": ["The learned potential PET-MAD, first guess at the structure, which DFT may not use (8 atoms): 10 s on 4 vCPUs (AMD EPYC).", "r²SCAN single point, 4 runs (8 atoms): from 11 s (120 k-points, light settings) to 28 s (32 k-points, spin-polarised) on 4 vCPUs (Intel Xeon), summing to 86 s.", "r²SCAN relaxation, 2 runs (8 atoms): 8 s (120 k-points, 5 steps) and 14 s (300 k-points, 4 steps) on 16 vCPUs (AMD EPYC).", "r²SCAN single point with band energies (8 atoms, 144 k-points, bands at 142 k-points): 9 s on 16 vCPUs (AMD EPYC).", "r²SCAN single point with density of states (8 atoms, 54 k-points, 432-point k-mesh for the density of states): 25 s on 4 vCPUs (Intel Xeon).", "r²SCAN+SOC single point with density of states (8 atoms, 54 k-points, 432-point k-mesh for the density of states): 15 s on 16 vCPUs (AMD EPYC).", "Together these used 20 vCPU-minutes."]}}